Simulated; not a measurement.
{"formula": "Cs2HgPdCl6", "space_group": "I4/mmm", "property": "Bader charges", "method": {"name": "r²SCAN+rVV10, with Bader's analysis of the density", "program": "our DFT code", "known_error": "In our tests on over 100 crystals, our DFT code's and VASP's mean charges of an element differed by 0.01 e in the median, and by about 0.3 e at most, in perchlorates, where our DFT code's match a calculation with all the electrons."}, "notes": ["Sites are numbered by element in the order of the structure's list, and are given only where an element's atoms differ by 0.05 e or more.", "A Bader charge is not an oxidation state: in a salt it's usually smaller, and in an alloy it also counts how the atoms share the space.", "Our own script averages the atoms' charges, and gives any maximum of the density on a bond between two like atoms of a non-metal or metalloid to those atoms.", "The values leave out spin–orbit coupling.", "The remaining notes are on the crystal's structure and ground state.", "In our tests on compounds of Rh, Ir, Pd, Pt or Au with oxygen or a halogen, the gap in r²SCAN+rVV10 was typically 30 to 50% narrower than HSE06's, which may itself be too wide."], "structure": {"cell": {"a": 7.387, "c": 10.592}, "sites": [["Cs", "4d", 0, 0.5, 0.25], ["Hg", "2a", 0, 0, 0], ["Pd", "2b", 0, 0, 0.5], ["Cl", "4e", 0, 0, 0.2225], ["Cl", "8h", 0.2775, 0.2775, 0]], "relaxed_in": "r²SCAN+rVV10", "starting_structure": "a measured one from the Crystallography Open Database"}, "values": {"mean_charges_e": {"Cs": 0.88, "Hg": 0.86, "Pd": 0.72, "Cl": -0.56}, "charges_of_unlike_sites_e": {"Cl1": -0.52, "Cl2": -0.58}, "mean_basin_volumes_Å3": {"Cs": 37.7, "Hg": 20.8, "Pd": 16.2, "Cl": 29.4}}, "ground_state": {"method": "r²SCAN+rVV10", "program": "our DFT code", "energy_above_hull_meV_per_atom": 0, "magnetic_order": "none"}, "run_times": {"this_property": ["Our DFT code, r²SCAN+rVV10 single point with Bader charges (10 atoms, 5×5×5 k-mesh): 20 s on 4 vCPUs (AMD EPYC)."]}}